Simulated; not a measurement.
{"series": "the N vacancy in a stack of SiO₂ on the polar faces of Al₀.₂₅Ga₀.₇₅N, by its depth at interface 1, the metal face, (0001), of Al₀.₂₅Ga₀.₇₅N under SiO₂", "what_changes": "its depth, and with it the local bonds and strain, and the potential of any built-in field, which in a glass is an accident of this small cell", "about": "These values are gathered from the members' own records, and the series may have further members that aren't given here. A pair of members is compared in the methods that have both. The methods disagree on it if two put it in opposite orders, each by more than any stated margin, and it's otherwise too close to tell if one is within that margin. Signs are counted likewise. A percentage is null where the mean size is within the margin. Agreement between methods doesn't show that they're right.", "quantities": [{"quantity": "the level +3/+2, in eV over the valence edge of Al₀.₂₅Ga₀.₇₅N", "methods_and_checks": ["Plane-wave PAW DFT, with waves that fade out about a cutoff of 510 eV and end at 561, the one k-point (¼, ¼, ¼) and 0.01 eV of Gaussian smearing. The meta-GGA r²SCAN and the screened hybrid HSE06 each relaxed all the atoms, at a fixed lattice. Each cell is a periodic stack of 200 to 350 atoms or so, and a charge's images are corrected for in a model of layered dielectrics. Each charge has the lowest form that a search found near that site with the charge kept at the defect. Where a level lies outside the stack's gap, one of its charges is only metastable, and may lie several eV over a form that gives its carrier to the bands. A layer's band edges are calculated apart, in the same functional on a k-mesh, and lined up by the potential at its inner atoms. They are the bulk material's, and lack a thin layer's confinement, though a monolayer's are those of the lone sheet. A crystal's have r²SCAN's shift from spin–orbit coupling, which nothing else has, and a glass's lie in the tails of its bands. Against 10 measured levels of dangling bonds at Si and SiC under SiO₂, HSE06 was 0.58 eV off on average (28% of the gap). That failed our check, as it did no better between like cases than predicting no change. On Si its +1/0 levels were on average 0.31 eV too low (28%), and its 0/−1 levels 0.13 eV too high (12%). On SiC those of a C adatom over a second-layer C, which may not be the measured centre, were 2.01 eV too high (62%). On the hollow site, which was tried afterwards, its +1/0 level was 0.43 eV too low (13%), and its 0/−1 level 0.92 eV too high (28%). Against 46 measured levels of main-group defects in bulk crystals, placed in the middle of such stacks' channels, HSE06 gave a value for 43, and was 0.13 eV off on average (7% of the gap). That missed our marks, but beat predicting no change between like cases. Against 24 measured levels of transition metals placed likewise, HSE06 was 0.18 eV off on average (13% of the gap). That passed our check. Against 9 measured levels in insulators, which are less surely assigned, HSE06 gave a value for 7, and was 0.54 eV off on average (8% of the insulator's calculated gap), mostly too low. That missed our marks, but beat predicting no change between like cases. Against 36 measured valence offsets at insulators, HSE06 was 0.73 eV off on average (36% of their size), mostly too low. That missed our marks, but beat predicting no change between like cases. HSE06's isotropic hyperfine couplings were a median of 22% from 9 measured ones. That missed our marks, but beat predicting no change between like cases."], "members": [{"member": "5.9 Å into the Al₀.₂₅Ga₀.₇₅N from interface 2, the N face, (000-1), of Al₀.₂₅Ga₀.₇₅N under SiO₂ (at N72, which was bonded to two Al and two Ga)", "note": "In HSE06 these two charges are never the lowest together.", "HSE06": 0.81, "HISS": 1.2, "TASK": 0.38, "r²SCAN": 0.22}, {"member": "3.9 Å into the Al₀.₂₅Ga₀.₇₅N from interface 1, the metal face, (0001), of Al₀.₂₅Ga₀.₇₅N under SiO₂ (at N92, which was bonded to two Al and two Ga)", "HSE06": 0.43, "HISS": 0.85, "TASK": -0.06, "r²SCAN": -0.17}, {"member": "1.3 Å into the Al₀.₂₅Ga₀.₇₅N from interface 1, the metal face, (0001), of Al₀.₂₅Ga₀.₇₅N under SiO₂ (at N132, which was bonded to three Ga and one Al)", "note": "In HSE06 these two charges are never the lowest together. In HSE06's charge +3, +2, +1, 0, −1 and −2 a neighbouring O has moved into the vacant site and left its own, which makes another defect. So a level between such a charge and another joins two different defects. In HSE06 these atoms have left their sites in the clean stack, by up to 2.4 Å: in charge −3, O261. The energies and levels of such a charge include that rearrangement. In HSE06's charge +3, +2 and +1 one of the stack's own H atoms has left its bond (Ga138–H156), which makes another defect. Its energy and levels include that reaction. A cell of twice the area moves HSE06's energy of charge +3 by +0.33 eV and +2 by +0.17 eV, so the values aren't converged to better than that.", "HSE06": 2.0, "HISS": 2.37, "TASK": 1.46, "r²SCAN": 1.67}], "agreement": {"margin": 0.05, "HISS against HSE06": {"on_each_member's_sign": {"agree": 3, "disagree": 0}, "on_each_pair's_order": {"agree": 3, "disagree": 0}, "mean_difference": 0.393, "mean_absolute_difference_as_percent_of_the_mean_size": 36.4, "mean_absolute_difference_in_changes_between_members_as_percent_of_their_mean_size": 3.2}, "TASK against HSE06": {"on_each_member's_sign": {"agree": 2, "disagree": 1}, "on_each_pair's_order": {"agree": 3, "disagree": 0}, "mean_difference": -0.487, "mean_absolute_difference_as_percent_of_the_mean_size": 45.1, "mean_absolute_difference_in_changes_between_members_as_percent_of_their_mean_size": 7.0}, "r²SCAN against HSE06": {"on_each_member's_sign": {"agree": 2, "disagree": 1}, "on_each_pair's_order": {"agree": 3, "disagree": 0}, "mean_difference": -0.507, "mean_absolute_difference_as_percent_of_the_mean_size": 46.9, "mean_absolute_difference_in_changes_between_members_as_percent_of_their_mean_size": 17.2}}}, {"quantity": "the level +3/+1, in eV over the valence edge of Al₀.₂₅Ga₀.₇₅N", "methods_and_checks": ["Plane-wave PAW DFT, with waves that fade out about a cutoff of 510 eV and end at 561, the one k-point (¼, ¼, ¼) and 0.01 eV of Gaussian smearing. The meta-GGA r²SCAN and the screened hybrid HSE06 each relaxed all the atoms, at a fixed lattice. Each cell is a periodic stack of 200 to 350 atoms or so, and a charge's images are corrected for in a model of layered dielectrics. Each charge has the lowest form that a search found near that site with the charge kept at the defect. Where a level lies outside the stack's gap, one of its charges is only metastable, and may lie several eV over a form that gives its carrier to the bands. A layer's band edges are calculated apart, in the same functional on a k-mesh, and lined up by the potential at its inner atoms. They are the bulk material's, and lack a thin layer's confinement, though a monolayer's are those of the lone sheet. A crystal's have r²SCAN's shift from spin–orbit coupling, which nothing else has, and a glass's lie in the tails of its bands. Against 10 measured levels of dangling bonds at Si and SiC under SiO₂, HSE06 was 0.58 eV off on average (28% of the gap). That failed our check, as it did no better between like cases than predicting no change. On Si its +1/0 levels were on average 0.31 eV too low (28%), and its 0/−1 levels 0.13 eV too high (12%). On SiC those of a C adatom over a second-layer C, which may not be the measured centre, were 2.01 eV too high (62%). On the hollow site, which was tried afterwards, its +1/0 level was 0.43 eV too low (13%), and its 0/−1 level 0.92 eV too high (28%). Against 46 measured levels of main-group defects in bulk crystals, placed in the middle of such stacks' channels, HSE06 gave a value for 43, and was 0.13 eV off on average (7% of the gap). That missed our marks, but beat predicting no change between like cases. Against 24 measured levels of transition metals placed likewise, HSE06 was 0.18 eV off on average (13% of the gap). That passed our check. Against 9 measured levels in insulators, which are less surely assigned, HSE06 gave a value for 7, and was 0.54 eV off on average (8% of the insulator's calculated gap), mostly too low. That missed our marks, but beat predicting no change between like cases. Against 36 measured valence offsets at insulators, HSE06 was 0.73 eV off on average (36% of their size), mostly too low. That missed our marks, but beat predicting no change between like cases. HSE06's isotropic hyperfine couplings were a median of 22% from 9 measured ones. That missed our marks, but beat predicting no change between like cases."], "members": [{"member": "5.9 Å into the Al₀.₂₅Ga₀.₇₅N from interface 2, the N face, (000-1), of Al₀.₂₅Ga₀.₇₅N under SiO₂ (at N72, which was bonded to two Al and two Ga)", "HSE06": 0.79, "HISS": 1.21, "TASK": 0.44, "r²SCAN": 0.21}, {"member": "1.3 Å into the Al₀.₂₅Ga₀.₇₅N from interface 1, the metal face, (0001), of Al₀.₂₅Ga₀.₇₅N under SiO₂ (at N132, which was bonded to three Ga and one Al)", "note": "In HSE06's charge +3, +2, +1, 0, −1 and −2 a neighbouring O has moved into the vacant site and left its own, which makes another defect. So a level between such a charge and another joins two different defects. In HSE06 these atoms have left their sites in the clean stack, by up to 2.4 Å: in charge −3, O261. The energies and levels of such a charge include that rearrangement. In HSE06's charge +3, +2 and +1 one of the stack's own H atoms has left its bond (Ga138–H156), which makes another defect. Its energy and levels include that reaction. A cell of twice the area moves HSE06's energy of charge +3 by +0.33 eV and +2 by +0.17 eV, so the values aren't converged to better than that.", "HSE06": 1.58, "HISS": 1.99, "TASK": 1.13, "r²SCAN": 1.01}], "agreement": {"margin": 0.05, "HISS against HSE06": {"on_each_member's_sign": {"agree": 2, "disagree": 0}, "on_each_pair's_order": {"agree": 1, "disagree": 0}, "mean_difference": 0.415, "mean_absolute_difference_as_percent_of_the_mean_size": 35.0, "mean_absolute_difference_in_changes_between_members_as_percent_of_their_mean_size": 1.3}, "TASK against HSE06": {"on_each_member's_sign": {"agree": 2, "disagree": 0}, "on_each_pair's_order": {"agree": 1, "disagree": 0}, "mean_difference": -0.4, "mean_absolute_difference_as_percent_of_the_mean_size": 33.8, "mean_absolute_difference_in_changes_between_members_as_percent_of_their_mean_size": 12.7}, "r²SCAN against HSE06": {"on_each_member's_sign": {"agree": 2, "disagree": 0}, "on_each_pair's_order": {"agree": 1, "disagree": 0}, "mean_difference": -0.575, "mean_absolute_difference_as_percent_of_the_mean_size": 48.5, "mean_absolute_difference_in_changes_between_members_as_percent_of_their_mean_size": 1.3}}}, {"quantity": "the level +2/+1, in eV over the valence edge of Al₀.₂₅Ga₀.₇₅N", "methods_and_checks": ["Plane-wave PAW DFT, with waves that fade out about a cutoff of 510 eV and end at 561, the one k-point (¼, ¼, ¼) and 0.01 eV of Gaussian smearing. The meta-GGA r²SCAN and the screened hybrid HSE06 each relaxed all the atoms, at a fixed lattice. Each cell is a periodic stack of 200 to 350 atoms or so, and a charge's images are corrected for in a model of layered dielectrics. Each charge has the lowest form that a search found near that site with the charge kept at the defect. Where a level lies outside the stack's gap, one of its charges is only metastable, and may lie several eV over a form that gives its carrier to the bands. A layer's band edges are calculated apart, in the same functional on a k-mesh, and lined up by the potential at its inner atoms. They are the bulk material's, and lack a thin layer's confinement, though a monolayer's are those of the lone sheet. A crystal's have r²SCAN's shift from spin–orbit coupling, which nothing else has, and a glass's lie in the tails of its bands. Against 10 measured levels of dangling bonds at Si and SiC under SiO₂, HSE06 was 0.58 eV off on average (28% of the gap). That failed our check, as it did no better between like cases than predicting no change. On Si its +1/0 levels were on average 0.31 eV too low (28%), and its 0/−1 levels 0.13 eV too high (12%). On SiC those of a C adatom over a second-layer C, which may not be the measured centre, were 2.01 eV too high (62%). On the hollow site, which was tried afterwards, its +1/0 level was 0.43 eV too low (13%), and its 0/−1 level 0.92 eV too high (28%). Against 46 measured levels of main-group defects in bulk crystals, placed in the middle of such stacks' channels, HSE06 gave a value for 43, and was 0.13 eV off on average (7% of the gap). That missed our marks, but beat predicting no change between like cases. Against 24 measured levels of transition metals placed likewise, HSE06 was 0.18 eV off on average (13% of the gap). That passed our check. Against 9 measured levels in insulators, which are less surely assigned, HSE06 gave a value for 7, and was 0.54 eV off on average (8% of the insulator's calculated gap), mostly too low. That missed our marks, but beat predicting no change between like cases. Against 36 measured valence offsets at insulators, HSE06 was 0.73 eV off on average (36% of their size), mostly too low. That missed our marks, but beat predicting no change between like cases. HSE06's isotropic hyperfine couplings were a median of 22% from 9 measured ones. That missed our marks, but beat predicting no change between like cases."], "members": [{"member": "5.9 Å into the Al₀.₂₅Ga₀.₇₅N from interface 2, the N face, (000-1), of Al₀.₂₅Ga₀.₇₅N under SiO₂ (at N72, which was bonded to two Al and two Ga)", "note": "In HSE06 these two charges are never the lowest together.", "HSE06": 0.77, "HISS": 1.21, "TASK": 0.5, "r²SCAN": 0.21}, {"member": "3.9 Å into the Al₀.₂₅Ga₀.₇₅N from interface 1, the metal face, (0001), of Al₀.₂₅Ga₀.₇₅N under SiO₂ (at N92, which was bonded to two Al and two Ga)", "HSE06": 0.43, "HISS": 0.86, "TASK": -0.15, "r²SCAN": -0.07}, {"member": "1.3 Å into the Al₀.₂₅Ga₀.₇₅N from interface 1, the metal face, (0001), of Al₀.₂₅Ga₀.₇₅N under SiO₂ (at N132, which was bonded to three Ga and one Al)", "note": "In HSE06 these two charges are never the lowest together. In HSE06's charge +3, +2, +1, 0, −1 and −2 a neighbouring O has moved into the vacant site and left its own, which makes another defect. So a level between such a charge and another joins two different defects. In HSE06 these atoms have left their sites in the clean stack, by up to 2.4 Å: in charge −3, O261. The energies and levels of such a charge include that rearrangement. In HSE06's charge +3, +2 and +1 one of the stack's own H atoms has left its bond (Ga138–H156), which makes another defect. Its energy and levels include that reaction. A cell of twice the area moves HSE06's energy of charge +3 by +0.33 eV and +2 by +0.17 eV, so the values aren't converged to better than that.", "HSE06": 1.16, "HISS": 1.6, "TASK": 0.8, "r²SCAN": 0.35}], "agreement": {"margin": 0.05, "HISS against HSE06": {"on_each_member's_sign": {"agree": 3, "disagree": 0}, "on_each_pair's_order": {"agree": 3, "disagree": 0}, "mean_difference": 0.437, "mean_absolute_difference_as_percent_of_the_mean_size": 55.5, "mean_absolute_difference_in_changes_between_members_as_percent_of_their_mean_size": 1.4}, "TASK against HSE06": {"on_each_member's_sign": {"agree": 2, "disagree": 1}, "on_each_pair's_order": {"agree": 3, "disagree": 0}, "mean_difference": -0.403, "mean_absolute_difference_as_percent_of_the_mean_size": 51.3, "mean_absolute_difference_in_changes_between_members_as_percent_of_their_mean_size": 42.5}, "r²SCAN against HSE06": {"on_each_member's_sign": {"agree": 2, "disagree": 1}, "on_each_pair's_order": {"agree": 3, "disagree": 0}, "mean_difference": -0.623, "mean_absolute_difference_as_percent_of_the_mean_size": 79.2, "mean_absolute_difference_in_changes_between_members_as_percent_of_their_mean_size": 42.5}}}, {"quantity": "the level +1/0, in eV over the valence edge of Al₀.₂₅Ga₀.₇₅N", "methods_and_checks": ["Plane-wave PAW DFT, with waves that fade out about a cutoff of 510 eV and end at 561, the one k-point (¼, ¼, ¼) and 0.01 eV of Gaussian smearing. The meta-GGA r²SCAN and the screened hybrid HSE06 each relaxed all the atoms, at a fixed lattice. Each cell is a periodic stack of 200 to 350 atoms or so, and a charge's images are corrected for in a model of layered dielectrics. Each charge has the lowest form that a search found near that site with the charge kept at the defect. Where a level lies outside the stack's gap, one of its charges is only metastable, and may lie several eV over a form that gives its carrier to the bands. A layer's band edges are calculated apart, in the same functional on a k-mesh, and lined up by the potential at its inner atoms. They are the bulk material's, and lack a thin layer's confinement, though a monolayer's are those of the lone sheet. A crystal's have r²SCAN's shift from spin–orbit coupling, which nothing else has, and a glass's lie in the tails of its bands. Against 10 measured levels of dangling bonds at Si and SiC under SiO₂, HSE06 was 0.58 eV off on average (28% of the gap). That failed our check, as it did no better between like cases than predicting no change. On Si its +1/0 levels were on average 0.31 eV too low (28%), and its 0/−1 levels 0.13 eV too high (12%). On SiC those of a C adatom over a second-layer C, which may not be the measured centre, were 2.01 eV too high (62%). On the hollow site, which was tried afterwards, its +1/0 level was 0.43 eV too low (13%), and its 0/−1 level 0.92 eV too high (28%). Against 46 measured levels of main-group defects in bulk crystals, placed in the middle of such stacks' channels, HSE06 gave a value for 43, and was 0.13 eV off on average (7% of the gap). That missed our marks, but beat predicting no change between like cases. Against 24 measured levels of transition metals placed likewise, HSE06 was 0.18 eV off on average (13% of the gap). That passed our check. Against 9 measured levels in insulators, which are less surely assigned, HSE06 gave a value for 7, and was 0.54 eV off on average (8% of the insulator's calculated gap), mostly too low. That missed our marks, but beat predicting no change between like cases. Against 36 measured valence offsets at insulators, HSE06 was 0.73 eV off on average (36% of their size), mostly too low. That missed our marks, but beat predicting no change between like cases. HSE06's isotropic hyperfine couplings were a median of 22% from 9 measured ones. That missed our marks, but beat predicting no change between like cases."], "members": [{"member": "5.9 Å into the Al₀.₂₅Ga₀.₇₅N from interface 2, the N face, (000-1), of Al₀.₂₅Ga₀.₇₅N under SiO₂ (at N72, which was bonded to two Al and two Ga)", "HSE06": 3.23, "HISS": 3.76, "TASK": 2.79, "r²SCAN": 2.58}, {"member": "3.9 Å into the Al₀.₂₅Ga₀.₇₅N from interface 1, the metal face, (0001), of Al₀.₂₅Ga₀.₇₅N under SiO₂ (at N92, which was bonded to two Al and two Ga)", "HSE06": 3.19, "HISS": 3.72, "TASK": 2.77, "r²SCAN": 2.54}, {"member": "1.3 Å into the Al₀.₂₅Ga₀.₇₅N from interface 1, the metal face, (0001), of Al₀.₂₅Ga₀.₇₅N under SiO₂ (at N132, which was bonded to three Ga and one Al)", "note": "In HSE06's charge +3, +2, +1, 0, −1 and −2 a neighbouring O has moved into the vacant site and left its own, which makes another defect. So a level between such a charge and another joins two different defects. In HSE06 these atoms have left their sites in the clean stack, by up to 2.4 Å: in charge −3, O261. The energies and levels of such a charge include that rearrangement. In HSE06's charge +3, +2 and +1 one of the stack's own H atoms has left its bond (Ga138–H156), which makes another defect. Its energy and levels include that reaction. A cell of twice the area moves HSE06's energy of charge +3 by +0.33 eV and +2 by +0.17 eV, so the values aren't converged to better than that.", "HSE06": 3.15, "HISS": 3.61, "TASK": 2.7, "r²SCAN": 2.46}], "agreement": {"margin": 0.05, "HISS against HSE06": {"on_each_member's_sign": {"agree": 3, "disagree": 0}, "on_each_pair's_order": {"agree": 1, "disagree": 0, "too_close_to_tell": 2}, "mean_difference": 0.507, "mean_absolute_difference_as_percent_of_the_mean_size": 15.9, "mean_absolute_difference_in_changes_between_members_as_percent_of_their_mean_size": 87.5}, "TASK against HSE06": {"on_each_member's_sign": {"agree": 3, "disagree": 0}, "on_each_pair's_order": {"agree": 1, "disagree": 0, "too_close_to_tell": 2}, "mean_difference": -0.437, "mean_absolute_difference_as_percent_of_the_mean_size": 13.7, "mean_absolute_difference_in_changes_between_members_as_percent_of_their_mean_size": 37.5}, "r²SCAN against HSE06": {"on_each_member's_sign": {"agree": 3, "disagree": 0}, "on_each_pair's_order": {"agree": 1, "disagree": 0, "too_close_to_tell": 2}, "mean_difference": -0.663, "mean_absolute_difference_as_percent_of_the_mean_size": 20.8, "mean_absolute_difference_in_changes_between_members_as_percent_of_their_mean_size": 50.0}}}, {"quantity": "the level 0/−1, in eV over the valence edge of Al₀.₂₅Ga₀.₇₅N", "methods_and_checks": ["Plane-wave PAW DFT, with waves that fade out about a cutoff of 510 eV and end at 561, the one k-point (¼, ¼, ¼) and 0.01 eV of Gaussian smearing. The meta-GGA r²SCAN and the screened hybrid HSE06 each relaxed all the atoms, at a fixed lattice. Each cell is a periodic stack of 200 to 350 atoms or so, and a charge's images are corrected for in a model of layered dielectrics. Each charge has the lowest form that a search found near that site with the charge kept at the defect. Where a level lies outside the stack's gap, one of its charges is only metastable, and may lie several eV over a form that gives its carrier to the bands. A layer's band edges are calculated apart, in the same functional on a k-mesh, and lined up by the potential at its inner atoms. They are the bulk material's, and lack a thin layer's confinement, though a monolayer's are those of the lone sheet. A crystal's have r²SCAN's shift from spin–orbit coupling, which nothing else has, and a glass's lie in the tails of its bands. Against 10 measured levels of dangling bonds at Si and SiC under SiO₂, HSE06 was 0.58 eV off on average (28% of the gap). That failed our check, as it did no better between like cases than predicting no change. On Si its +1/0 levels were on average 0.31 eV too low (28%), and its 0/−1 levels 0.13 eV too high (12%). On SiC those of a C adatom over a second-layer C, which may not be the measured centre, were 2.01 eV too high (62%). On the hollow site, which was tried afterwards, its +1/0 level was 0.43 eV too low (13%), and its 0/−1 level 0.92 eV too high (28%). Against 46 measured levels of main-group defects in bulk crystals, placed in the middle of such stacks' channels, HSE06 gave a value for 43, and was 0.13 eV off on average (7% of the gap). That missed our marks, but beat predicting no change between like cases. Against 24 measured levels of transition metals placed likewise, HSE06 was 0.18 eV off on average (13% of the gap). That passed our check. Against 9 measured levels in insulators, which are less surely assigned, HSE06 gave a value for 7, and was 0.54 eV off on average (8% of the insulator's calculated gap), mostly too low. That missed our marks, but beat predicting no change between like cases. Against 36 measured valence offsets at insulators, HSE06 was 0.73 eV off on average (36% of their size), mostly too low. That missed our marks, but beat predicting no change between like cases. HSE06's isotropic hyperfine couplings were a median of 22% from 9 measured ones. That missed our marks, but beat predicting no change between like cases."], "members": [{"member": "5.9 Å into the Al₀.₂₅Ga₀.₇₅N from interface 2, the N face, (000-1), of Al₀.₂₅Ga₀.₇₅N under SiO₂ (at N72, which was bonded to two Al and two Ga)", "HSE06": 3.52, "HISS": 3.98, "TASK": 3.2, "r²SCAN": 2.99}, {"member": "3.9 Å into the Al₀.₂₅Ga₀.₇₅N from interface 1, the metal face, (0001), of Al₀.₂₅Ga₀.₇₅N under SiO₂ (at N92, which was bonded to two Al and two Ga)", "HSE06": 3.52, "HISS": 3.94, "TASK": 3.19, "r²SCAN": 2.98}, {"member": "1.3 Å into the Al₀.₂₅Ga₀.₇₅N from interface 1, the metal face, (0001), of Al₀.₂₅Ga₀.₇₅N under SiO₂ (at N132, which was bonded to three Ga and one Al)", "note": "In HSE06's charge +3, +2, +1, 0, −1 and −2 a neighbouring O has moved into the vacant site and left its own, which makes another defect. So a level between such a charge and another joins two different defects. In HSE06 these atoms have left their sites in the clean stack, by up to 2.4 Å: in charge −3, O261. The energies and levels of such a charge include that rearrangement. In HSE06's charge +3, +2 and +1 one of the stack's own H atoms has left its bond (Ga138–H156), which makes another defect. Its energy and levels include that reaction. A cell of twice the area moves HSE06's energy of charge +3 by +0.33 eV and +2 by +0.17 eV, so the values aren't converged to better than that.", "HSE06": 3.27, "HISS": 3.8, "TASK": 3.03, "r²SCAN": 2.72}], "agreement": {"margin": 0.05, "HISS against HSE06": {"on_each_member's_sign": {"agree": 3, "disagree": 0}, "on_each_pair's_order": {"agree": 2, "disagree": 0, "too_close_to_tell": 1}, "mean_difference": 0.47, "mean_absolute_difference_as_percent_of_the_mean_size": 13.7, "mean_absolute_difference_in_changes_between_members_as_percent_of_their_mean_size": 44.0}, "TASK against HSE06": {"on_each_member's_sign": {"agree": 3, "disagree": 0}, "on_each_pair's_order": {"agree": 2, "disagree": 0, "too_close_to_tell": 1}, "mean_difference": -0.297, "mean_absolute_difference_as_percent_of_the_mean_size": 8.6, "mean_absolute_difference_in_changes_between_members_as_percent_of_their_mean_size": 36.0}, "r²SCAN against HSE06": {"on_each_member's_sign": {"agree": 3, "disagree": 0}, "on_each_pair's_order": {"agree": 2, "disagree": 0, "too_close_to_tell": 1}, "mean_difference": -0.54, "mean_absolute_difference_as_percent_of_the_mean_size": 15.7, "mean_absolute_difference_in_changes_between_members_as_percent_of_their_mean_size": 8.0}}}, {"quantity": "the formation energy of charge +3, in eV, with atoms exchanged with their elements and the Fermi level at the valence edge of Al₀.₂₅Ga₀.₇₅N", "methods_and_checks": ["Plane-wave PAW DFT, with waves that fade out about a cutoff of 510 eV and end at 561, the one k-point (¼, ¼, ¼) and 0.01 eV of Gaussian smearing. The meta-GGA r²SCAN and the screened hybrid HSE06 each relaxed all the atoms, at a fixed lattice. Each cell is a periodic stack of 200 to 350 atoms or so, and a charge's images are corrected for in a model of layered dielectrics. Each charge has the lowest form that a search found near that site with the charge kept at the defect. Where a level lies outside the stack's gap, one of its charges is only metastable, and may lie several eV over a form that gives its carrier to the bands. A layer's band edges are calculated apart, in the same functional on a k-mesh, and lined up by the potential at its inner atoms. They are the bulk material's, and lack a thin layer's confinement, though a monolayer's are those of the lone sheet. A crystal's have r²SCAN's shift from spin–orbit coupling, which nothing else has, and a glass's lie in the tails of its bands. Against 10 measured levels of dangling bonds at Si and SiC under SiO₂, HSE06 was 0.58 eV off on average (28% of the gap). That failed our check, as it did no better between like cases than predicting no change. On Si its +1/0 levels were on average 0.31 eV too low (28%), and its 0/−1 levels 0.13 eV too high (12%). On SiC those of a C adatom over a second-layer C, which may not be the measured centre, were 2.01 eV too high (62%). On the hollow site, which was tried afterwards, its +1/0 level was 0.43 eV too low (13%), and its 0/−1 level 0.92 eV too high (28%). Against 46 measured levels of main-group defects in bulk crystals, placed in the middle of such stacks' channels, HSE06 gave a value for 43, and was 0.13 eV off on average (7% of the gap). That missed our marks, but beat predicting no change between like cases. Against 24 measured levels of transition metals placed likewise, HSE06 was 0.18 eV off on average (13% of the gap). That passed our check. Against 9 measured levels in insulators, which are less surely assigned, HSE06 gave a value for 7, and was 0.54 eV off on average (8% of the insulator's calculated gap), mostly too low. That missed our marks, but beat predicting no change between like cases. Against 36 measured valence offsets at insulators, HSE06 was 0.73 eV off on average (36% of their size), mostly too low. That missed our marks, but beat predicting no change between like cases. HSE06's isotropic hyperfine couplings were a median of 22% from 9 measured ones. That missed our marks, but beat predicting no change between like cases."], "members": [{"member": "5.9 Å into the Al₀.₂₅Ga₀.₇₅N from interface 2, the N face, (000-1), of Al₀.₂₅Ga₀.₇₅N under SiO₂ (at N72, which was bonded to two Al and two Ga)", "HSE06": 0.12, "HISS": -0.75, "r²SCAN": 2.08}, {"member": "3.9 Å into the Al₀.₂₅Ga₀.₇₅N from interface 1, the metal face, (0001), of Al₀.₂₅Ga₀.₇₅N under SiO₂ (at N92, which was bonded to two Al and two Ga)", "HSE06": 0.81, "HISS": -0.09, "r²SCAN": 2.72}, {"member": "1.3 Å into the Al₀.₂₅Ga₀.₇₅N from interface 1, the metal face, (0001), of Al₀.₂₅Ga₀.₇₅N under SiO₂ (at N132, which was bonded to three Ga and one Al)", "note": "In HSE06's charge +3, +2, +1, 0, −1 and −2 a neighbouring O has moved into the vacant site and left its own, which makes another defect. So a level between such a charge and another joins two different defects. In HSE06 these atoms have left their sites in the clean stack, by up to 2.4 Å: in charge −3, O261. The energies and levels of such a charge include that rearrangement. In HSE06's charge +3, +2 and +1 one of the stack's own H atoms has left its bond (Ga138–H156), which makes another defect. Its energy and levels include that reaction. A cell of twice the area moves HSE06's energy of charge +3 by +0.33 eV and +2 by +0.17 eV, so the values aren't converged to better than that.", "HSE06": -3.52, "HISS": -4.52, "r²SCAN": -1.61}], "agreement": {"margin": 0.05, "all methods": {"on_each_member's_sign": {"agree": 1, "disagree": 2}, "on_each_pair's_order": {"agree": 3, "disagree": 0}}, "HISS against HSE06": {"on_each_member's_sign": {"agree": 1, "disagree": 2}, "on_each_pair's_order": {"agree": 3, "disagree": 0}, "mean_difference": -0.923, "mean_absolute_difference_as_percent_of_the_mean_size": 62.2, "mean_absolute_difference_in_changes_between_members_as_percent_of_their_mean_size": 3.0}, "r²SCAN against HSE06": {"on_each_member's_sign": {"agree": 3, "disagree": 0}, "on_each_pair's_order": {"agree": 3, "disagree": 0}, "mean_difference": 1.93, "mean_absolute_difference_as_percent_of_the_mean_size": 129.9, "mean_absolute_difference_in_changes_between_members_as_percent_of_their_mean_size": 1.2}}}, {"quantity": "the formation energy of charge +2, in eV, with atoms exchanged with their elements and the Fermi level at the valence edge of Al₀.₂₅Ga₀.₇₅N", "methods_and_checks": ["Plane-wave PAW DFT, with waves that fade out about a cutoff of 510 eV and end at 561, the one k-point (¼, ¼, ¼) and 0.01 eV of Gaussian smearing. The meta-GGA r²SCAN and the screened hybrid HSE06 each relaxed all the atoms, at a fixed lattice. Each cell is a periodic stack of 200 to 350 atoms or so, and a charge's images are corrected for in a model of layered dielectrics. Each charge has the lowest form that a search found near that site with the charge kept at the defect. Where a level lies outside the stack's gap, one of its charges is only metastable, and may lie several eV over a form that gives its carrier to the bands. A layer's band edges are calculated apart, in the same functional on a k-mesh, and lined up by the potential at its inner atoms. They are the bulk material's, and lack a thin layer's confinement, though a monolayer's are those of the lone sheet. A crystal's have r²SCAN's shift from spin–orbit coupling, which nothing else has, and a glass's lie in the tails of its bands. Against 10 measured levels of dangling bonds at Si and SiC under SiO₂, HSE06 was 0.58 eV off on average (28% of the gap). That failed our check, as it did no better between like cases than predicting no change. On Si its +1/0 levels were on average 0.31 eV too low (28%), and its 0/−1 levels 0.13 eV too high (12%). On SiC those of a C adatom over a second-layer C, which may not be the measured centre, were 2.01 eV too high (62%). On the hollow site, which was tried afterwards, its +1/0 level was 0.43 eV too low (13%), and its 0/−1 level 0.92 eV too high (28%). Against 46 measured levels of main-group defects in bulk crystals, placed in the middle of such stacks' channels, HSE06 gave a value for 43, and was 0.13 eV off on average (7% of the gap). That missed our marks, but beat predicting no change between like cases. Against 24 measured levels of transition metals placed likewise, HSE06 was 0.18 eV off on average (13% of the gap). That passed our check. Against 9 measured levels in insulators, which are less surely assigned, HSE06 gave a value for 7, and was 0.54 eV off on average (8% of the insulator's calculated gap), mostly too low. That missed our marks, but beat predicting no change between like cases. Against 36 measured valence offsets at insulators, HSE06 was 0.73 eV off on average (36% of their size), mostly too low. That missed our marks, but beat predicting no change between like cases. HSE06's isotropic hyperfine couplings were a median of 22% from 9 measured ones. That missed our marks, but beat predicting no change between like cases."], "members": [{"member": "5.9 Å into the Al₀.₂₅Ga₀.₇₅N from interface 2, the N face, (000-1), of Al₀.₂₅Ga₀.₇₅N under SiO₂ (at N72, which was bonded to two Al and two Ga)", "HSE06": 0.93, "HISS": 0.45, "r²SCAN": 2.29}, {"member": "3.9 Å into the Al₀.₂₅Ga₀.₇₅N from interface 1, the metal face, (0001), of Al₀.₂₅Ga₀.₇₅N under SiO₂ (at N92, which was bonded to two Al and two Ga)", "HSE06": 1.24, "HISS": 0.76, "r²SCAN": 2.54}, {"member": "1.3 Å into the Al₀.₂₅Ga₀.₇₅N from interface 1, the metal face, (0001), of Al₀.₂₅Ga₀.₇₅N under SiO₂ (at N132, which was bonded to three Ga and one Al)", "note": "In HSE06's charge +3, +2, +1, 0, −1 and −2 a neighbouring O has moved into the vacant site and left its own, which makes another defect. So a level between such a charge and another joins two different defects. In HSE06 these atoms have left their sites in the clean stack, by up to 2.4 Å: in charge −3, O261. The energies and levels of such a charge include that rearrangement. In HSE06's charge +3, +2 and +1 one of the stack's own H atoms has left its bond (Ga138–H156), which makes another defect. Its energy and levels include that reaction. A cell of twice the area moves HSE06's energy of charge +3 by +0.33 eV and +2 by +0.17 eV, so the values aren't converged to better than that.", "HSE06": -1.52, "HISS": -2.15, "r²SCAN": 0.06}], "agreement": {"margin": 0.05, "all methods": {"on_each_member's_sign": {"agree": 2, "disagree": 1}, "on_each_pair's_order": {"agree": 3, "disagree": 0}}, "HISS against HSE06": {"on_each_member's_sign": {"agree": 3, "disagree": 0}, "on_each_pair's_order": {"agree": 3, "disagree": 0}, "mean_difference": -0.53, "mean_absolute_difference_as_percent_of_the_mean_size": 43.1, "mean_absolute_difference_in_changes_between_members_as_percent_of_their_mean_size": 5.4}, "r²SCAN against HSE06": {"on_each_member's_sign": {"agree": 2, "disagree": 1}, "on_each_pair's_order": {"agree": 3, "disagree": 0}, "mean_difference": 1.41, "mean_absolute_difference_as_percent_of_the_mean_size": 114.9, "mean_absolute_difference_in_changes_between_members_as_percent_of_their_mean_size": 10.1}}}, {"quantity": "the formation energy of charge +1, in eV, with atoms exchanged with their elements and the Fermi level at the valence edge of Al₀.₂₅Ga₀.₇₅N", "methods_and_checks": ["Plane-wave PAW DFT, with waves that fade out about a cutoff of 510 eV and end at 561, the one k-point (¼, ¼, ¼) and 0.01 eV of Gaussian smearing. The meta-GGA r²SCAN and the screened hybrid HSE06 each relaxed all the atoms, at a fixed lattice. Each cell is a periodic stack of 200 to 350 atoms or so, and a charge's images are corrected for in a model of layered dielectrics. Each charge has the lowest form that a search found near that site with the charge kept at the defect. Where a level lies outside the stack's gap, one of its charges is only metastable, and may lie several eV over a form that gives its carrier to the bands. A layer's band edges are calculated apart, in the same functional on a k-mesh, and lined up by the potential at its inner atoms. They are the bulk material's, and lack a thin layer's confinement, though a monolayer's are those of the lone sheet. A crystal's have r²SCAN's shift from spin–orbit coupling, which nothing else has, and a glass's lie in the tails of its bands. Against 10 measured levels of dangling bonds at Si and SiC under SiO₂, HSE06 was 0.58 eV off on average (28% of the gap). That failed our check, as it did no better between like cases than predicting no change. On Si its +1/0 levels were on average 0.31 eV too low (28%), and its 0/−1 levels 0.13 eV too high (12%). On SiC those of a C adatom over a second-layer C, which may not be the measured centre, were 2.01 eV too high (62%). On the hollow site, which was tried afterwards, its +1/0 level was 0.43 eV too low (13%), and its 0/−1 level 0.92 eV too high (28%). Against 46 measured levels of main-group defects in bulk crystals, placed in the middle of such stacks' channels, HSE06 gave a value for 43, and was 0.13 eV off on average (7% of the gap). That missed our marks, but beat predicting no change between like cases. Against 24 measured levels of transition metals placed likewise, HSE06 was 0.18 eV off on average (13% of the gap). That passed our check. Against 9 measured levels in insulators, which are less surely assigned, HSE06 gave a value for 7, and was 0.54 eV off on average (8% of the insulator's calculated gap), mostly too low. That missed our marks, but beat predicting no change between like cases. Against 36 measured valence offsets at insulators, HSE06 was 0.73 eV off on average (36% of their size), mostly too low. That missed our marks, but beat predicting no change between like cases. HSE06's isotropic hyperfine couplings were a median of 22% from 9 measured ones. That missed our marks, but beat predicting no change between like cases."], "members": [{"member": "5.9 Å into the Al₀.₂₅Ga₀.₇₅N from interface 2, the N face, (000-1), of Al₀.₂₅Ga₀.₇₅N under SiO₂ (at N72, which was bonded to two Al and two Ga)", "HSE06": 1.7, "HISS": 1.67, "r²SCAN": 2.51}, {"member": "3.9 Å into the Al₀.₂₅Ga₀.₇₅N from interface 1, the metal face, (0001), of Al₀.₂₅Ga₀.₇₅N under SiO₂ (at N92, which was bonded to two Al and two Ga)", "HSE06": 1.66, "HISS": 1.62, "r²SCAN": 2.47}, {"member": "1.3 Å into the Al₀.₂₅Ga₀.₇₅N from interface 1, the metal face, (0001), of Al₀.₂₅Ga₀.₇₅N under SiO₂ (at N132, which was bonded to three Ga and one Al)", "note": "In HSE06's charge +3, +2, +1, 0, −1 and −2 a neighbouring O has moved into the vacant site and left its own, which makes another defect. So a level between such a charge and another joins two different defects. In HSE06 these atoms have left their sites in the clean stack, by up to 2.4 Å: in charge −3, O261. The energies and levels of such a charge include that rearrangement. In HSE06's charge +3, +2 and +1 one of the stack's own H atoms has left its bond (Ga138–H156), which makes another defect. Its energy and levels include that reaction. A cell of twice the area moves HSE06's energy of charge +3 by +0.33 eV and +2 by +0.17 eV, so the values aren't converged to better than that.", "HSE06": -0.35, "HISS": -0.55, "r²SCAN": 0.41}], "agreement": {"margin": 0.05, "all methods": {"on_each_member's_sign": {"agree": 2, "disagree": 1}, "on_each_pair's_order": {"agree": 2, "disagree": 0, "too_close_to_tell": 1}}, "HISS against HSE06": {"on_each_member's_sign": {"agree": 3, "disagree": 0}, "on_each_pair's_order": {"agree": 2, "disagree": 0, "too_close_to_tell": 1}, "mean_difference": -0.09, "mean_absolute_difference_as_percent_of_the_mean_size": 7.3, "mean_absolute_difference_in_changes_between_members_as_percent_of_their_mean_size": 8.3}, "r²SCAN against HSE06": {"on_each_member's_sign": {"agree": 2, "disagree": 1}, "on_each_pair's_order": {"agree": 2, "disagree": 0, "too_close_to_tell": 1}, "mean_difference": 0.793, "mean_absolute_difference_as_percent_of_the_mean_size": 64.2, "mean_absolute_difference_in_changes_between_members_as_percent_of_their_mean_size": 2.4}}}, {"quantity": "the formation energy of charge 0, in eV, with atoms exchanged with their elements", "methods_and_checks": ["Plane-wave PAW DFT, with waves that fade out about a cutoff of 510 eV and end at 561, the one k-point (¼, ¼, ¼) and 0.01 eV of Gaussian smearing. The meta-GGA r²SCAN and the screened hybrid HSE06 each relaxed all the atoms, at a fixed lattice. Each cell is a periodic stack of 200 to 350 atoms or so, and a charge's images are corrected for in a model of layered dielectrics. Each charge has the lowest form that a search found near that site with the charge kept at the defect. Where a level lies outside the stack's gap, one of its charges is only metastable, and may lie several eV over a form that gives its carrier to the bands. A layer's band edges are calculated apart, in the same functional on a k-mesh, and lined up by the potential at its inner atoms. They are the bulk material's, and lack a thin layer's confinement, though a monolayer's are those of the lone sheet. A crystal's have r²SCAN's shift from spin–orbit coupling, which nothing else has, and a glass's lie in the tails of its bands. Against 10 measured levels of dangling bonds at Si and SiC under SiO₂, HSE06 was 0.58 eV off on average (28% of the gap). That failed our check, as it did no better between like cases than predicting no change. On Si its +1/0 levels were on average 0.31 eV too low (28%), and its 0/−1 levels 0.13 eV too high (12%). On SiC those of a C adatom over a second-layer C, which may not be the measured centre, were 2.01 eV too high (62%). On the hollow site, which was tried afterwards, its +1/0 level was 0.43 eV too low (13%), and its 0/−1 level 0.92 eV too high (28%). Against 46 measured levels of main-group defects in bulk crystals, placed in the middle of such stacks' channels, HSE06 gave a value for 43, and was 0.13 eV off on average (7% of the gap). That missed our marks, but beat predicting no change between like cases. Against 24 measured levels of transition metals placed likewise, HSE06 was 0.18 eV off on average (13% of the gap). That passed our check. Against 9 measured levels in insulators, which are less surely assigned, HSE06 gave a value for 7, and was 0.54 eV off on average (8% of the insulator's calculated gap), mostly too low. That missed our marks, but beat predicting no change between like cases. Against 36 measured valence offsets at insulators, HSE06 was 0.73 eV off on average (36% of their size), mostly too low. That missed our marks, but beat predicting no change between like cases. HSE06's isotropic hyperfine couplings were a median of 22% from 9 measured ones. That missed our marks, but beat predicting no change between like cases."], "members": [{"member": "5.9 Å into the Al₀.₂₅Ga₀.₇₅N from interface 2, the N face, (000-1), of Al₀.₂₅Ga₀.₇₅N under SiO₂ (at N72, which was bonded to two Al and two Ga)", "HSE06": 4.93, "HISS": 5.42, "r²SCAN": 5.08}, {"member": "3.9 Å into the Al₀.₂₅Ga₀.₇₅N from interface 1, the metal face, (0001), of Al₀.₂₅Ga₀.₇₅N under SiO₂ (at N92, which was bonded to two Al and two Ga)", "HSE06": 4.86, "HISS": 5.34, "r²SCAN": 5.01}, {"member": "1.3 Å into the Al₀.₂₅Ga₀.₇₅N from interface 1, the metal face, (0001), of Al₀.₂₅Ga₀.₇₅N under SiO₂ (at N132, which was bonded to three Ga and one Al)", "note": "In HSE06's charge +3, +2, +1, 0, −1 and −2 a neighbouring O has moved into the vacant site and left its own, which makes another defect. So a level between such a charge and another joins two different defects. In HSE06 these atoms have left their sites in the clean stack, by up to 2.4 Å: in charge −3, O261. The energies and levels of such a charge include that rearrangement. In HSE06's charge +3, +2 and +1 one of the stack's own H atoms has left its bond (Ga138–H156), which makes another defect. Its energy and levels include that reaction. A cell of twice the area moves HSE06's energy of charge +3 by +0.33 eV and +2 by +0.17 eV, so the values aren't converged to better than that.", "HSE06": 2.8, "HISS": 3.06, "r²SCAN": 2.88}], "agreement": {"margin": 0.05, "all methods": {"on_each_member's_sign": {"agree": 3, "disagree": 0}, "on_each_pair's_order": {"agree": 3, "disagree": 0}}, "HISS against HSE06": {"on_each_member's_sign": {"agree": 3, "disagree": 0}, "on_each_pair's_order": {"agree": 3, "disagree": 0}, "mean_difference": 0.41, "mean_absolute_difference_as_percent_of_the_mean_size": 9.8, "mean_absolute_difference_in_changes_between_members_as_percent_of_their_mean_size": 10.8}, "r²SCAN against HSE06": {"on_each_member's_sign": {"agree": 3, "disagree": 0}, "on_each_pair's_order": {"agree": 3, "disagree": 0}, "mean_difference": 0.127, "mean_absolute_difference_as_percent_of_the_mean_size": 3.0, "mean_absolute_difference_in_changes_between_members_as_percent_of_their_mean_size": 3.3}}}, {"quantity": "the formation energy of charge −1, in eV, with atoms exchanged with their elements and the Fermi level at the valence edge of Al₀.₂₅Ga₀.₇₅N", "methods_and_checks": ["Plane-wave PAW DFT, with waves that fade out about a cutoff of 510 eV and end at 561, the one k-point (¼, ¼, ¼) and 0.01 eV of Gaussian smearing. The meta-GGA r²SCAN and the screened hybrid HSE06 each relaxed all the atoms, at a fixed lattice. Each cell is a periodic stack of 200 to 350 atoms or so, and a charge's images are corrected for in a model of layered dielectrics. Each charge has the lowest form that a search found near that site with the charge kept at the defect. Where a level lies outside the stack's gap, one of its charges is only metastable, and may lie several eV over a form that gives its carrier to the bands. A layer's band edges are calculated apart, in the same functional on a k-mesh, and lined up by the potential at its inner atoms. They are the bulk material's, and lack a thin layer's confinement, though a monolayer's are those of the lone sheet. A crystal's have r²SCAN's shift from spin–orbit coupling, which nothing else has, and a glass's lie in the tails of its bands. Against 10 measured levels of dangling bonds at Si and SiC under SiO₂, HSE06 was 0.58 eV off on average (28% of the gap). That failed our check, as it did no better between like cases than predicting no change. On Si its +1/0 levels were on average 0.31 eV too low (28%), and its 0/−1 levels 0.13 eV too high (12%). On SiC those of a C adatom over a second-layer C, which may not be the measured centre, were 2.01 eV too high (62%). On the hollow site, which was tried afterwards, its +1/0 level was 0.43 eV too low (13%), and its 0/−1 level 0.92 eV too high (28%). Against 46 measured levels of main-group defects in bulk crystals, placed in the middle of such stacks' channels, HSE06 gave a value for 43, and was 0.13 eV off on average (7% of the gap). That missed our marks, but beat predicting no change between like cases. Against 24 measured levels of transition metals placed likewise, HSE06 was 0.18 eV off on average (13% of the gap). That passed our check. Against 9 measured levels in insulators, which are less surely assigned, HSE06 gave a value for 7, and was 0.54 eV off on average (8% of the insulator's calculated gap), mostly too low. That missed our marks, but beat predicting no change between like cases. Against 36 measured valence offsets at insulators, HSE06 was 0.73 eV off on average (36% of their size), mostly too low. That missed our marks, but beat predicting no change between like cases. HSE06's isotropic hyperfine couplings were a median of 22% from 9 measured ones. That missed our marks, but beat predicting no change between like cases."], "members": [{"member": "5.9 Å into the Al₀.₂₅Ga₀.₇₅N from interface 2, the N face, (000-1), of Al₀.₂₅Ga₀.₇₅N under SiO₂ (at N72, which was bonded to two Al and two Ga)", "HSE06": 8.45, "HISS": 9.4, "r²SCAN": 8.08}, {"member": "3.9 Å into the Al₀.₂₅Ga₀.₇₅N from interface 1, the metal face, (0001), of Al₀.₂₅Ga₀.₇₅N under SiO₂ (at N92, which was bonded to two Al and two Ga)", "HSE06": 8.37, "HISS": 9.27, "r²SCAN": 7.99}, {"member": "1.3 Å into the Al₀.₂₅Ga₀.₇₅N from interface 1, the metal face, (0001), of Al₀.₂₅Ga₀.₇₅N under SiO₂ (at N132, which was bonded to three Ga and one Al)", "note": "In HSE06's charge +3, +2, +1, 0, −1 and −2 a neighbouring O has moved into the vacant site and left its own, which makes another defect. So a level between such a charge and another joins two different defects. In HSE06 these atoms have left their sites in the clean stack, by up to 2.4 Å: in charge −3, O261. The energies and levels of such a charge include that rearrangement. In HSE06's charge +3, +2 and +1 one of the stack's own H atoms has left its bond (Ga138–H156), which makes another defect. Its energy and levels include that reaction. A cell of twice the area moves HSE06's energy of charge +3 by +0.33 eV and +2 by +0.17 eV, so the values aren't converged to better than that.", "HSE06": 6.07, "HISS": 6.86, "r²SCAN": 5.6}], "agreement": {"margin": 0.05, "all methods": {"on_each_member's_sign": {"agree": 3, "disagree": 0}, "on_each_pair's_order": {"agree": 3, "disagree": 0}}, "HISS against HSE06": {"on_each_member's_sign": {"agree": 3, "disagree": 0}, "on_each_pair's_order": {"agree": 3, "disagree": 0}, "mean_difference": 0.88, "mean_absolute_difference_as_percent_of_the_mean_size": 11.5, "mean_absolute_difference_in_changes_between_members_as_percent_of_their_mean_size": 6.7}, "r²SCAN against HSE06": {"on_each_member's_sign": {"agree": 3, "disagree": 0}, "on_each_pair's_order": {"agree": 3, "disagree": 0}, "mean_difference": -0.407, "mean_absolute_difference_as_percent_of_the_mean_size": 5.3, "mean_absolute_difference_in_changes_between_members_as_percent_of_their_mean_size": 4.2}}}]}